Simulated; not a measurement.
{"formula": "FeRuIrAl", "space_group": "F-43m", "property": "Bader charges", "method": {"name": "r²SCAN, with Bader's analysis of the density", "program": "our DFT code", "known_error": "In our tests on over 100 crystals, our DFT code's and VASP's mean charges of an element differed by 0.01 e in the median, and by about 0.3 e at most, in perchlorates, where our DFT code's match a calculation with all the electrons."}, "notes": ["A Bader charge is not an oxidation state: in a salt it's usually smaller, and in an alloy it also counts how the atoms share the space.", "Our own script averages the atoms' charges, and gives any maximum of the density on a bond between two like atoms of a non-metal or metalloid to those atoms.", "Electrons between the atoms, as in an electride, count as an atom's unless the density has a maximum there.", "The values leave out spin–orbit coupling.", "The remaining notes are on the crystal's structure and ground state.", "r²SCAN puts the magnetic metals Cr, Fe and Co too low in energy beside many of their compounds, so one that has been made can seem unstable, most of all where that element is among its competing phases.", "r²SCAN can give a metal moments that are too large, or that the real one lacks, and can choose the wrong order."], "structure": {"cell": {"a": 5.971}, "sites": [["Fe", "4a", 0, 0, 0], ["Ru", "4c", 0.25, 0.25, 0.25], ["Ir", "4d", 0.75, 0.75, 0.75], ["Al", "4b", 0.5, 0.5, 0.5]], "relaxed_in": "r²SCAN", "starting_structure": "a calculated one from the Alexandria database"}, "values": {"mean_charges_e": {"Fe": 0.76, "Ru": -0.99, "Ir": -1.91, "Al": 2.14}, "mean_basin_volumes_Å3": {"Fe": 9.5, "Ru": 17.7, "Ir": 21.4, "Al": 4.6}}, "ground_state": {"method": "r²SCAN", "program": "our DFT code", "energy_above_hull_meV_per_atom": 8, "magnetic_order": "ferromagnetic"}, "run_times": {"this_property": ["Our DFT code, r²SCAN single point with Bader charges (4 atoms, 16×16×16 k-mesh, spin-polarised): 34 s on 4 vCPUs (AMD EPYC)."]}}